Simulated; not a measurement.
{"formula": "Hg5Re2O10", "space_group": "P2_1/c", "property": "orbital make-up of the electronic states", "method": {"name": "r²SCAN+rVV10, with Löwdin's projections of the states", "program": "our DFT code", "known_error": "In our tests on 61 crystals, our DFT code and VASP agreed within 0.05 eV on a centre and 1 point on a share nine times in ten, but another choice of orbitals often changes a share by 10 to 60% of itself, and typically moves a centre by 0.1 eV, or by 0.3 for an early metal's d and 0.7 for a metal's p."}, "notes": ["Our DFT code projects the states on free atoms' orbitals, made orthogonal by Löwdin's method, and our own script averages over energy, so counts and shares are approximate.", "A shell's centre is the mean energy of the middle 80% of its filled states, over all its element's atoms, and its marks are the means around their 10% and 90% points. Its count includes its share of the bonds, so a formally empty shell has one too.", "What a shell has below the lowest energy that is counted, as in the 2s bands of N, O and F, is left out, so its count can be short.", "Energies are from the valence-band top, and states are counted down to −12 eV, or −17 for Hg 5d. A shell may have gaps between its marks, so its centre is a mean and needn't be a level. Weight in a distant band can pull a mark far out, and the centre too.", "The shares of the highest filled and the lowest empty state are means over any states that are degenerate with them. Those within 0.3 eV can differ, since a flatter band nearby can outweigh that state.", "These states are calculated without spin–orbit coupling, which would split Hg 5d and Re 5d.", "The remaining notes are on the crystal's structure and ground state.", "The gap in r²SCAN+rVV10 is typically 20 to 30% too narrow, by our tests."], "caution": "Some of these results are doubtful; see the notes after them.", "values": {"filled_shells": {"Hg 5d": {"electrons_per_atom": 9.9, "centre_eV": -5.02, "lower_mark_eV": -6.3, "upper_mark_eV": -3.5}, "Re 5d": {"electrons_per_atom": 3.9, "centre_eV": -5.46, "lower_mark_eV": -6.2, "upper_mark_eV": -4.1}, "O 2p": {"electrons_per_atom": 4.8, "centre_eV": -3.16, "lower_mark_eV": -6.0, "upper_mark_eV": -1.2}}, "shares_within_0.3_eV_of_the_valence_band_top_percent": {"O 2p": 48, "Hg 5d": 4, "Re 5d": 1, "the rest": 46}, "shares_within_0.3_eV_of_the_conduction_band_bottom_percent": {"O 2p": 11, "Re 5d": 9, "Hg 5d": 6, "the rest": 75}, "shares_of_the_highest_filled_state_percent": {"O 2p": 52, "Hg 5d": 6, "Re 5d": 1, "the rest": 41}, "shares_of_the_lowest_empty_state_percent": {"Re 5d": 9, "O 2p": 7, "Hg 5d": 5, "the rest": 79}}, "structure": {"cell": {"a": 6.46, "b": 11.593, "c": 7.851, "beta": 98.54}, "sites": [["Hg", "2a", 0, 0, 0], ["Hg", "4e", 0.3819, 0.2198, 0.1625], ["Hg", "4e", 0.4917, 0.5874, 0.6983], ["Re", "4e", 0.1081, 0.6544, 0.0272], ["O", "4e", 0.0389, 0.5739, 0.8422], ["O", "4e", 0.1069, 0.1735, 0.3689], ["O", "4e", 0.1886, 0.7106, 0.4695], ["O", "4e", 0.3056, 0.0504, 0.0581], ["O", "4e", 0.3164, 0.5907, 0.1591]], "relaxed_in": "r²SCAN+rVV10", "starting_structure": "a calculated one from the Materials Project"}, "ground_state": {"method": "r²SCAN+rVV10", "program": "our DFT code", "energy_above_hull_meV_per_atom": 0, "magnetic_order": "none"}, "notes_on_the_results": {"notes": ["The rest of the states lies in shells that aren't named, such as most elements' outer s, or in no orbital, as between the atoms. At the valence-band top and conduction-band bottom it is so large that the named shells are a poor description. Most metals' empty p shells aren't projected on, so their neighbours' counts and shares take in part of that weight."]}, "run_times": {"this_property": ["Our DFT code, r²SCAN+rVV10 single point with density of states (34 atoms, 48 k-points, 315-point k-mesh for the density of states): 1.8 min on 16 vCPUs (AMD EPYC)."]}}